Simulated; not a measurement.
{"formula": "MgCoGe", "space_group": "Pnma", "property": "magnetic ground state among collinear orders", "method": {"name": "r²SCAN", "program": "dft", "known_error": "On metals of V to Ni other than oxides and halides in our tests, it told rightly whether a magnet has a net moment or is an antiferromagnet in 82 of 96, made strong magnets' net moments 14% too large on average, and gave moments to 13 of 22 that have no magnetic order. Its competing phases and elements may have used any of our builds. Put on one zero, their energies agreed within 0.13 meV per atom in nine of ten, but about one magnetic run in fifty ended in another state."}, "notes": ["The moments are spins alone, and a site's is that within a sphere whose radius is about 0.4 of its atom's shortest bond.", "r²SCAN puts the magnetic metals Cr, Fe and Co too low in energy beside many of their compounds, so one that has been made can seem unstable, most of all where that element is among its competing phases.", "Plain r²SCAN's moments in the antiferromagnetic metals that we tested were about right where the measured ones are large, but 1 to 2 μB too high where those are about 2 μB or less. Plain r²SCAN also gives moments, small or large, to many metals that have no magnetic order."], "caution": "Some of these results are doubtful; see the notes after them.", "values": {"magnetic_order": "antiferromagnetic", "kind_of_order_is_decided_in_this_method": true, "net_moment_μB_per_formula_unit": 0.0, "site_moments_μB": {"Co": [0.83, -0.83]}, "list_of_orders": [{"order": "the ground state's order (spins opposed in half of the Co–Co pairs at 2.81 Å, all at 4.25 Å, none at 5.21 Å and all at 6.79 Å)", "energy_meV_per_magnetic_atom": -17.6}, {"order": "spins opposed in half of the Co–Co pairs at 2.81 Å, all at 4.25 Å, all at 5.21 Å and none at 6.79 Å (0.7 μB on Co)", "energy_meV_per_magnetic_atom": -7.2}, {"order": "spins opposed in half of the Co–Co pairs at 2.81 Å, half at 4.25 Å, half at 5.21 Å and all at 6.79 Å (0.6 μB on Co)", "energy_meV_per_magnetic_atom": -5.2}, {"order": "spins opposed in half of the Co–Co pairs at 2.81 Å, half at 4.25 Å, half at 5.21 Å and none at 6.79 Å (0.5 μB on Co)", "energy_meV_per_magnetic_atom": -2.1}, {"order": "no moments", "energy_meV_per_magnetic_atom": 0}]}, "structure": {"cell": {"a": 6.535, "b": 3.974, "c": 6.825}, "sites": [["Mg", "4c", 0.0018, 0.25, 0.1802], ["Co", "4c", 0.3561, 0.25, 0.9514], ["Ge", "4c", 0.2088, 0.25, 0.625]], "relaxed_in": "r²SCAN", "starting_structure": "a calculated one from the Open Quantum Materials Database"}, "ground_state": {"method": "r²SCAN", "program": "dft", "energy_above_hull_meV_per_atom": 16}, "notes_on_the_results": {"notes": ["By their coarse meshes of k-points, the list's energies can be several meV off.", "The crystal's relaxation moved far from the starting structure.", "The crystal lies 16 meV per atom above another structure of this formula, one from the Materials Project in space group P4/nmm.", "Spins are opposed in half of the Co–Co pairs at 2.82 Å and in all at 3.97 Å. The spins form (011) layers 1.4 to 2.1 Å apart, two up and two down.", "This is the lowest state found from 20 collinear starts. The list's distances and energies, per Co, are from rougher runs with fewer k-points, on the structure relaxed from parallel spins. With the two compared states relaxed and with the full k-points, this state lies 18.3 meV per Co below the state without moments.", "In its magnetic order, a distortion strains the crystal by up to 0.2%, which is averaged out in the structure that is given."]}}